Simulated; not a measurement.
{"series": "SiI* → I* + Si*, on the clean faces of conductors", "what_changes": "the face", "about": "These values are gathered from the members' own records, and the series may have further members that aren't given here. A pair of members is compared in the methods that have both. The methods disagree on it if two put it in opposite orders, each by more than any stated margin, and it's otherwise too close to tell if one is within that margin. Signs are counted likewise. A percentage is null where the mean size is within the margin. Agreement between methods doesn't show that they're right.", "quantities": [{"quantity": "the reaction's energy, in eV", "methods_and_checks": ["Plane-wave PAW DFT. rev-vdW-DF2 made the structures and vibrations, from starts that learned potentials proposed, and r²SCAN+rVV10, optB88-vdW and RPBE are single points on those structures. optB88-vdW is close kin to rev-vdW-DF2, so their agreement shows little, and RPBE has no dispersion, so it binds large fragments too weakly. A star marks what is adsorbed. Each fragment is alone in its cell on a clean face, where a film that grows is crowded and rough. Energies are electronic, with no zero-point energy unless they say so. Against 9 binding energies of H, O and small molecules on Ru, Rh and Ir, derived from measurements, the mean absolute error was 0.33 eV (29% of the mean size) in rev-vdW-DF2, 0.49 (43%) in r²SCAN+rVV10, 0.33 (29%) in optB88-vdW and 0.29 (25%) in RPBE. In rev-vdW-DF2, all of them were too strong. RPBE's error is mostly that of NH₃ and two alkanes, which it binds too weakly or not at all. In rev-vdW-DF2, 7 differences between them of over 0.2 eV (0.61 on average) were 25% off, and 100% had the right sign. So rev-vdW-DF2 missed our pass mark (0.2 eV and 25%, with differences under 50% off and 85% right in sign). Trends between faces are barely tested. No measured case had a halogen, a precursor or a large ligand, or was on Mo or a compound."], "members": [{"member": "C49-TiSi₂(021)", "rev-vdW-DF2": -0.3, "r²SCAN+rVV10": -0.35, "optB88-vdW": -0.33, "RPBE": -0.04}, {"member": "C54-TiSi₂(111)", "note": "Si* moves an atom of the slab by 0.77 Å, so it doesn't simply lie on the face as that was cut.", "rev-vdW-DF2": -0.17, "r²SCAN+rVV10": -0.22, "optB88-vdW": -0.22, "RPBE": -0.16}, {"member": "C54-TiSi₂(131)", "rev-vdW-DF2": -0.51, "r²SCAN+rVV10": -0.52, "optB88-vdW": -0.56, "RPBE": -0.53}, {"member": "CoSi(100)", "rev-vdW-DF2": 0.16, "r²SCAN+rVV10": 0.12, "optB88-vdW": 0.15, "RPBE": 0.1}, {"member": "CoSi₂(110)", "rev-vdW-DF2": 0.08, "r²SCAN+rVV10": 0.06, "optB88-vdW": 0.0, "RPBE": 0.31}, {"member": "CoSi₂(111)", "rev-vdW-DF2": -0.13, "r²SCAN+rVV10": -0.01, "optB88-vdW": -0.12, "RPBE": 0.13}, {"member": "CsCl-type RuSi(110)", "rev-vdW-DF2": -0.08, "r²SCAN+rVV10": 0.01, "optB88-vdW": -0.04, "RPBE": 0.27}, {"member": "Cu(111)", "rev-vdW-DF2": -0.29, "r²SCAN+rVV10": -0.43, "optB88-vdW": -0.27, "RPBE": 0.1}, {"member": "HfSi(210)", "rev-vdW-DF2": -0.34, "r²SCAN+rVV10": -0.46, "optB88-vdW": -0.33, "RPBE": -0.41}, {"member": "IrSi(011)", "rev-vdW-DF2": -0.17, "r²SCAN+rVV10": -0.24, "optB88-vdW": -0.14, "RPBE": -0.33}, {"member": "MnP-type RhSi(011)", "rev-vdW-DF2": -0.35, "r²SCAN+rVV10": -0.31, "optB88-vdW": -0.34, "RPBE": -0.01}, {"member": "Mo(110)", "rev-vdW-DF2": -1.29, "r²SCAN+rVV10": -1.37, "optB88-vdW": -1.25, "RPBE": -0.91}, {"member": "Mo(321)", "rev-vdW-DF2": -2.27, "r²SCAN+rVV10": -2.47, "optB88-vdW": -2.17, "RPBE": -1.92}, {"member": "Mo₃Si(110)", "rev-vdW-DF2": -0.41, "r²SCAN+rVV10": -0.35, "optB88-vdW": -0.34, "RPBE": -0.11}, {"member": "Mo₅Si₃(110)", "rev-vdW-DF2": -0.4, "optB88-vdW": -0.33, "RPBE": -0.23}, {"member": "NbSi₂(10-12)", "note": "SiI* has a pose 0.26 eV lower in rev-vdW-DF2 that counts as broken, though its Si–I distance is only 3.29 Å, so its energy depends on where a bond is taken to end.", "rev-vdW-DF2": -0.25, "r²SCAN+rVV10": -0.26, "optB88-vdW": -0.29, "RPBE": -0.15}, {"member": "NiSi(010)", "rev-vdW-DF2": -0.17, "r²SCAN+rVV10": -0.25, "optB88-vdW": -0.09, "RPBE": 0.11}, {"member": "NiSi(111)", "rev-vdW-DF2": -0.36, "r²SCAN+rVV10": -0.42, "optB88-vdW": -0.36, "RPBE": -0.31}, {"member": "NiSi₂(111)", "rev-vdW-DF2": -0.41, "r²SCAN+rVV10": -0.44, "optB88-vdW": -0.46, "RPBE": -0.46}, {"member": "PtSi(011)", "rev-vdW-DF2": -0.24, "r²SCAN+rVV10": -0.46, "optB88-vdW": -0.21, "RPBE": -0.32}, {"member": "TaSi₂(10-12)", "note": "I* moves an atom of the slab by 1.39 Å, so it doesn't simply lie on the face as that was cut.", "rev-vdW-DF2": -0.3, "r²SCAN+rVV10": -0.29, "optB88-vdW": -0.37, "RPBE": -0.03}, {"member": "TiSi(210)", "rev-vdW-DF2": -0.21, "r²SCAN+rVV10": -0.27, "optB88-vdW": -0.2, "RPBE": -0.18}, {"member": "Ti₅Si₃(0001)", "note": "SiI* has no spin in r²SCAN+rVV10, which would make the slab a stronger magnet. Its energy includes rev-vdW-DF2's change with spin less the clean slab's, of -0.01 eV. SiI* had the program's warning on its electronic state: unconfirmed state. I* has no spin in r²SCAN+rVV10, which would make the slab a stronger magnet. Its energy includes rev-vdW-DF2's change with spin less the clean slab's, of -0.03 eV. I* had the program's warning on its electronic state: unconfirmed state. Si* has no spin in r²SCAN+rVV10, which would make the slab a stronger magnet. Its energy includes rev-vdW-DF2's change with spin less the clean slab's, of -0.01 eV. Si* had the program's warning on its electronic state: unconfirmed state.", "rev-vdW-DF2": -1.39, "r²SCAN+rVV10": -1.51, "optB88-vdW": -1.38, "RPBE": -1.2}, {"member": "ZrSi₂(021)", "rev-vdW-DF2": -0.54, "r²SCAN+rVV10": -0.59, "optB88-vdW": -0.57, "RPBE": -0.27}, {"member": "hexagonal MoSi₂(10-11)", "note": "I* moves an atom of the slab by 0.85 Å, so it doesn't simply lie on the face as that was cut.", "rev-vdW-DF2": -0.34, "r²SCAN+rVV10": -0.46, "optB88-vdW": -0.33, "RPBE": -0.12}, {"member": "tetragonal MoSi₂(110)", "rev-vdW-DF2": -0.36, "r²SCAN+rVV10": -0.42, "optB88-vdW": -0.4, "RPBE": -0.36}, {"member": "tetragonal MoSi₂(112)", "note": "SiI* moves distant atoms of the slab by up to 0.43 Å, so its energy may include a change of the face itself.", "rev-vdW-DF2": -0.55, "r²SCAN+rVV10": -0.53, "optB88-vdW": -0.57, "RPBE": -0.57}, {"member": "tetragonal WSi₂(112)", "rev-vdW-DF2": -0.53, "r²SCAN+rVV10": -0.5, "optB88-vdW": -0.46, "RPBE": -0.54}, {"member": "δ-Ni₂Si(100)", "note": "SiI* is 0.16 eV higher in rev-vdW-DF2 in the lowest pose found with no bond past the usual limit. Si* moves an atom of the slab by 0.76 Å, so it doesn't simply lie on the face as that was cut.", "rev-vdW-DF2": -0.52, "r²SCAN+rVV10": -0.48, "optB88-vdW": -0.55, "RPBE": -0.66}]}, {"quantity": "the barrier, as the rise from the reactants to the highest of them, the top and the products, in eV", "methods_and_checks": ["Plane-wave PAW DFT. rev-vdW-DF2 made the structures and vibrations, from starts that learned potentials proposed, and r²SCAN+rVV10, optB88-vdW and RPBE are single points on those structures. optB88-vdW is close kin to rev-vdW-DF2, so their agreement shows little, and RPBE has no dispersion, so it binds large fragments too weakly. A star marks what is adsorbed. Each fragment is alone in its cell on a clean face, where a film that grows is crowded and rough. Energies are electronic, with no zero-point energy unless they say so. Against 15 barriers of small molecules on Ru, Rh, Ir and NiAl, derived from measurements (three are those of functionals that match molecular beams, one of them RPBE), the mean absolute error was 0.41 eV (46% of the mean size) in rev-vdW-DF2, 0.50 (55%) in r²SCAN+rVV10, 0.35 (39%) in optB88-vdW and 0.16 (18%) in RPBE. On average rev-vdW-DF2 put the 7 from the gas 0.56 eV (77%) too low, the 5 splittings on the surface 0.29 eV (31%) too low and the 3 recombinations 0.28 eV (22%) too high. In rev-vdW-DF2, 29 differences between them of over 0.2 eV (0.87 on average) were 58% off, and 86% had the right sign. So rev-vdW-DF2 missed our pass mark (0.2 eV and 25%, with differences under 50% off and 85% right in sign). RPBE met it. Trends between faces are barely tested. No measured case had a halogen, a precursor or a large ligand, or was on Mo or a silicide."], "members": [{"member": "C49-TiSi₂(021)", "rev-vdW-DF2": 0.41, "r²SCAN+rVV10": 0.48, "optB88-vdW": 0.43, "RPBE": 0.48}, {"member": "C54-TiSi₂(111)", "note": "The saddle's mode hardly changes the reacting Si–I distance, so it's mainly another motion, such as a turn, a slide or an approach to the slab. Si* moves an atom of the slab by 0.77 Å, so it doesn't simply lie on the face as that was cut.", "r²SCAN+rVV10": 0.37, "optB88-vdW": 0.37, "RPBE": 0.4}, {"member": "C54-TiSi₂(131)", "note": "In DFT a rough band between a minimum of the reactants and one of the products showed no saddle above both, so the top is the highest minimum on it.", "rev-vdW-DF2": 0.0, "r²SCAN+rVV10": 0.0, "optB88-vdW": 0.0, "RPBE": 0.0}, {"member": "CoSi(100)", "rev-vdW-DF2": 0.19, "r²SCAN+rVV10": 0.2, "optB88-vdW": 0.16, "RPBE": 0.16}, {"member": "CoSi₂(110)", "r²SCAN+rVV10": 0.54, "optB88-vdW": 0.35, "RPBE": 0.72}, {"member": "CoSi₂(111)", "rev-vdW-DF2": 0.43, "r²SCAN+rVV10": 0.73, "optB88-vdW": 0.34, "RPBE": 0.72}, {"member": "CsCl-type RuSi(110)", "rev-vdW-DF2": 0.3, "r²SCAN+rVV10": 0.41, "optB88-vdW": 0.32, "RPBE": 0.63}, {"member": "Cu(111)", "note": "The saddle's mode hardly changes the reacting Si–I distance, so it's mainly another motion, such as a turn, a slide or an approach to the slab.", "rev-vdW-DF2": 0.21, "r²SCAN+rVV10": 0.22, "optB88-vdW": 0.19, "RPBE": 0.36}, {"member": "HfSi(210)", "rev-vdW-DF2": 0.09, "r²SCAN+rVV10": 0.08, "optB88-vdW": 0.12, "RPBE": 0.1}, {"member": "IrSi(011)", "rev-vdW-DF2": 0.05, "r²SCAN+rVV10": 0.06, "optB88-vdW": 0.07, "RPBE": 0.05}, {"member": "MnP-type RhSi(011)", "rev-vdW-DF2": 0.13, "r²SCAN+rVV10": 0.17, "optB88-vdW": 0.15, "RPBE": 0.21}, {"member": "Mo(110)", "note": "The saddle's mode hardly changes the reacting Si–I distance, so it's mainly another motion, such as a turn, a slide or an approach to the slab.", "rev-vdW-DF2": 0.13, "r²SCAN+rVV10": 0.15, "optB88-vdW": 0.14, "RPBE": 0.24}, {"member": "Mo(321)", "note": "The saddle's mode hardly changes the reacting Si–I distance, so it's mainly another motion, such as a turn, a slide or an approach to the slab.", "rev-vdW-DF2": 0.1, "r²SCAN+rVV10": 0.1, "optB88-vdW": 0.09, "RPBE": 0.24}, {"member": "Mo₃Si(110)", "note": "The saddle's mode hardly changes the reacting Si–I distance, so it's mainly another motion, such as a turn, a slide or an approach to the slab. On a rigid slab the saddle has no imaginary mode, so its lowest one is left out of the rates.", "rev-vdW-DF2": 0.15, "r²SCAN+rVV10": 0.16, "optB88-vdW": 0.23, "RPBE": 0.28}, {"member": "Mo₅Si₃(110)", "rev-vdW-DF2": 0.46, "r²SCAN+rVV10": 0.61, "optB88-vdW": 0.43, "RPBE": 0.66}, {"member": "NbSi₂(10-12)", "note": "The saddle's mode hardly changes the reacting Si–I distance, so it's mainly another motion, such as a turn, a slide or an approach to the slab. SiI* has a pose 0.26 eV lower in rev-vdW-DF2 that counts as broken, though its Si–I distance is only 3.29 Å, so its energy depends on where a bond is taken to end.", "rev-vdW-DF2": 0.42, "r²SCAN+rVV10": 0.51, "optB88-vdW": 0.44, "RPBE": 0.56}, {"member": "NiSi(010)", "note": "The saddle's mode hardly changes the reacting Si–I distance, so it's mainly another motion, such as a turn, a slide or an approach to the slab.", "rev-vdW-DF2": 0.3, "r²SCAN+rVV10": 0.36, "optB88-vdW": 0.32, "RPBE": 0.42}, {"member": "NiSi(111)", "rev-vdW-DF2": 0.32, "r²SCAN+rVV10": 0.44, "optB88-vdW": 0.34, "RPBE": 0.41}, {"member": "NiSi₂(111)", "note": "The saddle's mode hardly changes the reacting Si–I distance, so it's mainly another motion, such as a turn, a slide or an approach to the slab.", "rev-vdW-DF2": 0.31, "r²SCAN+rVV10": 0.45, "optB88-vdW": 0.3, "RPBE": 0.38}, {"member": "PtSi(011)", "rev-vdW-DF2": 0.06, "r²SCAN+rVV10": 0.09, "optB88-vdW": 0.07, "RPBE": 0.14}, {"member": "TaSi₂(10-12)", "note": "The saddle's mode hardly changes the reacting Si–I distance, so it's mainly another motion, such as a turn, a slide or an approach to the slab. I* moves an atom of the slab by 1.39 Å, so it doesn't simply lie on the face as that was cut.", "rev-vdW-DF2": 0.45, "r²SCAN+rVV10": 0.55, "optB88-vdW": 0.47, "RPBE": 0.58}, {"member": "TiSi(210)", "rev-vdW-DF2": 0.15, "r²SCAN+rVV10": 0.15, "optB88-vdW": 0.13, "RPBE": 0.11}, {"member": "Ti₅Si₃(0001)", "note": "The saddle's mode hardly changes the reacting Si–I distance, so it's mainly another motion, such as a turn, a slide or an approach to the slab. SiI* has no spin in r²SCAN+rVV10, which would make the slab a stronger magnet. Its energy includes rev-vdW-DF2's change with spin less the clean slab's, of -0.01 eV. SiI* had the program's warning on its electronic state: unconfirmed state. I* has no spin in r²SCAN+rVV10, which would make the slab a stronger magnet. Its energy includes rev-vdW-DF2's change with spin less the clean slab's, of -0.03 eV. I* had the program's warning on its electronic state: unconfirmed state. Si* has no spin in r²SCAN+rVV10, which would make the slab a stronger magnet. Its energy includes rev-vdW-DF2's change with spin less the clean slab's, of -0.01 eV. Si* had the program's warning on its electronic state: unconfirmed state. The top has no spin in r²SCAN+rVV10, which would make the slab a stronger magnet. Its energy includes rev-vdW-DF2's change with spin less the clean slab's, of -0.02 eV. The top had the program's warning on its electronic state: changed order, unconfirmed state.", "rev-vdW-DF2": 0.54, "r²SCAN+rVV10": 0.61, "optB88-vdW": 0.53, "RPBE": 0.62}, {"member": "ZrSi₂(021)", "rev-vdW-DF2": 0.35, "r²SCAN+rVV10": 0.49, "RPBE": 0.64}, {"member": "hexagonal MoSi₂(10-11)", "note": "I* moves an atom of the slab by 0.85 Å, so it doesn't simply lie on the face as that was cut. ", "rev-vdW-DF2": 0.37, "r²SCAN+rVV10": 0.49, "RPBE": 0.47}, {"member": "tetragonal MoSi₂(110)", "note": "On the lowest proposed path DFT found no saddle, and its start relaxed straight to the products.", "rev-vdW-DF2": 0.03, "r²SCAN+rVV10": 0.0, "optB88-vdW": 0.04, "RPBE": 0.08}, {"member": "tetragonal MoSi₂(112)", "note": "SiI* moves distant atoms of the slab by up to 0.43 Å, so its energy may include a change of the face itself.", "rev-vdW-DF2": 0.07, "r²SCAN+rVV10": 0.11, "optB88-vdW": 0.0, "RPBE": 0.11}, {"member": "tetragonal WSi₂(112)", "rev-vdW-DF2": 0.04, "r²SCAN+rVV10": 0.07, "optB88-vdW": 0.06, "RPBE": 0.1}, {"member": "δ-Ni₂Si(100)", "note": "The Si–I distance is already 3.17 Å in the minimum before this saddle, as such a bond is stretched in the reactant too. SiI* is 0.16 eV higher in rev-vdW-DF2 in the lowest pose found with no bond past the usual limit. Si* moves an atom of the slab by 0.76 Å, so it doesn't simply lie on the face as that was cut.", "rev-vdW-DF2": 0.17, "r²SCAN+rVV10": 0.15, "optB88-vdW": 0.18, "RPBE": 0.18}]}]}